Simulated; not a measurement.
{"formula": "Sr3GaN3", "space_group": "P6_3/m", "property": "electric field gradients and quadrupole couplings", "method": {"name": "r²SCAN", "program": "dft", "known_error": "In our tests on 74 crystals, 83 quadrupole couplings of various elements lay typically 10% from the measured ones, and within 25% four times in five, though small ones can be far off."}, "notes": ["The gradients are for atoms at rest. Vzz is the tensor's principal value of largest size. A coupling is the size of eQVzz/h, for the isotope's tabulated quadrupole moment Q (Stone, IAEA, INDC(NDS)-0833, 2021)."], "structure": {"cell": {"a": 7.569, "c": 5.408}, "sites": [["Sr", "6h", 0.358, 0.072, 0.25], ["Ga", "2c", "1/3", "2/3", 0.25], ["N", "6h", 0.0956, 0.693, 0.25]], "relaxed_in": "r²SCAN", "starting_structure": "a measured one from the Crystallography Open Database"}, "values": {"sites": {"Sr": {"Vzz_1e21_V_per_m2": 11.0, "asymmetry": 0.14, "isotope": "87Sr", "quadrupole_coupling_size_MHz": 81.2, "highest_NQR_line_MHz": 13.5}, "Ga": {"Vzz_1e21_V_per_m2": 19.1, "asymmetry": 0.0, "Vzz_axis": "along c", "isotope": "69Ga", "quadrupole_coupling_size_MHz": 79.0, "highest_NQR_line_MHz": 39.5}, "N": {"Vzz_1e21_V_per_m2": 3.94, "asymmetry": 0.76, "isotope": "14N", "quadrupole_coupling_size_MHz": 1.95, "highest_NQR_line_MHz": 1.83}}}, "ground_state": {"method": "r²SCAN", "program": "dft", "energy_above_hull_meV_per_atom": 0, "magnetic_order": "none"}, "notes_on_the_results": {"notes": ["By Löwdin's projections, Ga's p orbital along the axis of Vzz holds 0.55 electrons, and the two across it 0.57 each on average. These counts move charge from anions to cations, so they compare only between sites with like neighbours, and to about 0.03 electron. So small an imbalance says little about the gradient.", "The remaining notes are on the crystal's structure and ground state.", "At its size, the gap in r²SCAN is typically 20 to 40% too narrow, by our tests, and can be under half the real one."]}, "run_times": {"this_property": ["r²SCAN single point with electric field gradients (14 atoms, 175 k-points): 4 s on 4 vCPUs (AMD EPYC).", "r²SCAN single point (14 atoms, 175 k-points): 12 s on 4 vCPUs (AMD EPYC).", "Together these used 64 vCPU-seconds."]}}